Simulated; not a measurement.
{"formula": "Rb3Bi2InS6", "space_group": "C2/m", "property": "electric field gradients and quadrupole couplings", "method": {"name": "r²SCAN+rVV10", "program": "dft", "known_error": "In our tests on 74 crystals, 83 quadrupole couplings of various elements lay typically 10% from the measured ones, and within 25% four times in five, though small ones can be far off."}, "notes": ["The gradients are for atoms at rest. Vzz is the tensor's principal value of largest size. A coupling is the size of eQVzz/h, for the isotope's tabulated quadrupole moment Q (Stone, IAEA, INDC(NDS)-0833, 2021, and for Bi arXiv:2503.19488). A site's number counts its element's sites in the structure's order. The gradients are calculated with harder PAW data than usual, which can change the gradients at elements other than Bi by about a tenth.", "Spin–orbit coupling is left out, which can move the gradients at and beside Bi and In. In our tests it moved some heavy elements' by next to nothing, and Bi's in Bi₂Se₃ by over half.", "The remaining notes are on the crystal's structure and ground state.", "Without spin–orbit coupling, the gap in r²SCAN+rVV10 of a compound of Pb, Bi or Po can be far wider than the real one, as it is in PbTe and Bi₂Te₃.", "With spin–orbit coupling a gap in r²SCAN+rVV10 is usually too narrow, so it needn't be nearer the real one than the gap without."], "caution": "Some of these results are doubtful; see the notes after them.", "values": {"sites": {"Rb1": {"Vzz_1e21_V_per_m2": -6.79, "asymmetry": 0.02, "isotope": "87Rb", "quadrupole_coupling_size_MHz": 21.9, "highest_NQR_line_MHz": 11.0}, "Rb2": {"Vzz_1e21_V_per_m2": -6.49, "asymmetry": 0.03, "isotope": "87Rb", "quadrupole_coupling_size_MHz": 20.9, "highest_NQR_line_MHz": 10.5}, "Bi": {"Vzz_1e21_V_per_m2": 1.8, "asymmetry": 0.02, "Vzz_axis": "at 58° to its shortest bond (to S)", "isotope": "209Bi", "quadrupole_coupling_size_MHz": 18.4, "highest_NQR_line_MHz": 3.06}, "In": {"Vzz_1e21_V_per_m2": 1.7, "asymmetry": 0.39, "isotope": "115In", "quadrupole_coupling_size_MHz": 31.7, "highest_NQR_line_MHz": 5.22}, "S1": {"Vzz_1e21_V_per_m2": -2.44, "asymmetry": 0.98, "isotope": "33S", "quadrupole_coupling_size_MHz": 4.09, "highest_NQR_line_MHz": 2.35}, "S2": {"Vzz_1e21_V_per_m2": -2.68, "asymmetry": 0.91, "isotope": "33S", "quadrupole_coupling_size_MHz": 4.5, "highest_NQR_line_MHz": 2.54}}}, "structure": {"cell": {"a": 7.048, "b": 12.198, "c": 7.975, "beta": 107.18}, "sites": [["Rb", "2a", 0, 0, 0], ["Rb", "4g", 0, 0.3276, 0], ["Bi", "4h", 0, 0.166, 0.5], ["In", "2d", 0, 0.5, 0.5], ["S", "4i", 0.2503, 0, 0.6988], ["S", "8j", 0.2232, 0.342, 0.696]], "relaxed_in": "r²SCAN+rVV10", "starting_structure": "a calculated one from the Alexandria database"}, "ground_state": {"method": "r²SCAN+rVV10", "program": "dft", "energy_above_hull_meV_per_atom": 26, "magnetic_order": "none"}, "notes_on_the_results": {"notes": ["By Löwdin's projections, Bi's p orbital along the axis of Vzz holds 0.73 electrons, and the two across it 0.71 each on average. These counts move charge from anions to cations, so they compare only between sites with like neighbours, and to about 0.03 electron. In our tests an imbalance of under 0.2 electron followed the gradient poorly.", "Where the asymmetry is near 1, Vzz's sign and axis say little."]}, "run_times": {"this_property": ["r²SCAN+rVV10 single point with electric field gradients (12 atoms, 108 k-points, 800 eV cutoff): 19 s on 16 vCPUs (Intel Xeon).", "r²SCAN+rVV10 single point (12 atoms, 108 k-points): 14 s on 16 vCPUs (Intel Xeon).", "Together these used 8.8 vCPU-minutes."]}}